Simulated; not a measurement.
{"formula": "TiFe", "space_group": "Pm-3m", "property": "Seebeck coefficient against doping and temperature", "of": {"carriers": "holes"}, "method": {"name": "Boltzmann equation at a constant relaxation time, on r²SCAN's bands with spin–orbit coupling", "program": "The DFT code and BoltzTraP2 26.3.1", "known_error": "In our tests on six undoped semimetals at 300 K, it had the wrong sign in four, and missed the measured coefficients by 9 to 177 μV/K. In later tests with the DFT code on ScAs and WSi₂, whose bands overlap by over 1 eV, it had the right signs, and missed their small coefficients by up to 7 μV/K. Our only test on a doped crystal whose bands overlap by over 0.1 eV in r²SCAN was Cu₃SbSe₄, which is really a semiconductor, and there it missed measured coefficients by up to 340 μV/K."}, "notes": ["Each mass is that of one parabolic band with as many holes and the same conductivity or Seebeck coefficient. Those are of the holes alone, and count the undoped crystal's own among them.", "While one sign of carrier conducts, the coefficient depends on how the relaxation time changes with energy, and not on its length. The second set of values has scattering in proportion to the density of states, which in doped crystals missed measurements by more, nearly always falling short, and sometimes had the wrong sign. Among undoped semimetals it had the measured sign in CoSi, NbP, NbAs, TaAs and ScAs, but on r²SCAN's bands not in Fe₂VAl.", "Doping only moves the Fermi level in the static crystal's bands, which is crude at 10²¹ per cm³. Phonon drag and polarons are left out, and whether the crystal can be so doped or so heated isn't calculated."], "caution": "Some of these results are doubtful; see the notes after them.", "structure": {"cell": {"a": 2.938}, "sites": [["Ti", "1a", 0, 0, 0], ["Fe", "1b", 0.5, 0.5, 0.5]], "relaxed_in": "r²SCAN", "starting_structure": "a measured one from the Crystallography Open Database"}, "values": {"net_doping_per_cm3": [1e+18, 1e+19, 1e+20, 1e+21], "seebeck_coefficient_microvolt_per_K": {"300 K": [4, 4, 4, 5], "600 K": [9, 9, 9, 10], "900 K": [12, 12, 12, 14]}, "seebeck_coefficient_with_scattering_by_density_of_states_microvolt_per_K": {"300 K": [6, 6, 5, 5], "600 K": [11, 11, 11, 10], "900 K": [18, 18, 18, 15]}, "conductivity_over_relaxation_time_1e18_per_ohm_m_s": {"300 K": [280, 280, 280, 290], "600 K": [280, 280, 280, 290], "900 K": [290, 290, 290, 300]}, "undoped_seebeck_coefficient_microvolt_per_K": {"300 K": 4, "600 K": 8, "900 K": 12}, "undoped_seebeck_coefficient_with_scattering_by_density_of_states_microvolt_per_K": {"300 K": 6, "600 K": 11, "900 K": 18}, "undoped_conductivity_over_relaxation_time_1e18_per_ohm_m_s": {"300 K": 280, "600 K": 280, "900 K": 290}, "undoped_carriers_of_each_sign_per_cm3": {"300 K": 2.4e+21, "600 K": 2.4e+21, "900 K": 2.5e+21}, "fermi_level_below_the_valence_band_top_eV": {"300 K": [0.71, 0.71, 0.72, 0.78], "600 K": [0.71, 0.71, 0.72, 0.78], "900 K": [0.71, 0.71, 0.72, 0.78]}, "conductivity_mass_in_electron_masses": {"300 K": [0.37, 0.37, 0.37, 0.39], "600 K": [0.37, 0.37, 0.37, 0.39], "900 K": [0.38, 0.38, 0.38, 0.4]}, "seebeck_mass_in_electron_masses": {"300 K": [0.93, 0.93, 0.94, 0.96], "600 K": [0.95, 0.95, 0.95, 0.97], "900 K": [0.96, 0.96, 0.96, 0.99]}, "highest_power_factor_over_relaxation_time_1e10_W_per_m_K2_s": {"300 K": 0.67, "600 K": 2.7, "900 K": 5.8}, "doping_at_that_power_factor_per_cm3": {"300 K": 1e+21, "600 K": 1e+21, "900 K": 1e+21}, "seebeck_coefficient_at_that_power_factor_microvolt_per_K": {"300 K": 5, "600 K": 10, "900 K": 14}, "overlap_of_these_bands_eV": 1.34}, "ground_state": {"method": "r²SCAN", "program": "dft", "energy_above_hull_meV_per_atom": 0, "magnetic_order": "none"}, "notes_on_the_results": {"notes": ["The undoped crystal's own electrons and holes change the coefficient by 10 μV/K or more up to 10²¹ per cm³ at 300 K, up to 10²¹ at 600 K and up to 10²¹ at 900 K, and the second set's often at heavier doping and lower temperature too. Those values hang on the overlap, and on giving electrons and holes the same relaxation time. HSE06 gives these bands no gap.", "The bands have an overlap of 1.34 eV, against an overlap of 1.34 eV without spin–orbit coupling. A narrow gap or an overlap can change much with the method, and these results with it.", "Within 0.3 eV of their top, the valence bands have maxima at M (3 valleys). Valleys with a barrier of under 15 meV between them count as one.", "BoltzTraP2 interpolated the bands from 796 k-points that symmetry leaves distinct, and misses further points in and around the overlap by about 1 meV.", "If the real crystal has a gap, even HSE06 may leave it too narrow or closed, since the structure was relaxed without one, which can move the bonds that set it.", "The undoped values hang on the overlap, and the coefficient above all on the assumption that electrons and holes have the same relaxation time.", "The highest power factor is sought among the dopings of 10¹⁷ to 10²¹ per cm³ that give the coefficient the carriers' own sign, and leave the Fermi level within 0.5 eV of the overlap. At 300, 600 and 900 K it is still rising at one of those limits. At 300, 600 and 900 K its coefficient is under 100 μV/K in size, so the carriers' own conduction of heat would leave a poor thermoelectric."]}, "run_times": {"this_property": ["r²SCAN+SOC single point with band energies, 4 runs (2 atoms, 2,048 k-points): from 9 s (bands at 70 k-points) to 13 s (bands at 251 k-points) on 4 vCPUs (AMD EPYC), summing to 46 s.", "BoltzTraP2, band interpolation and Boltzmann transport (2 atoms, 7 bands, 796 irreducible k-points): 98 s on 4 vCPUs (AMD EPYC).", "BoltzTraP2, band interpolation and search for valleys (2 atoms, 7 bands, 796 irreducible k-points): 87 s on 4 vCPUs (AMD EPYC).", "Together these used 15 vCPU-minutes."]}}